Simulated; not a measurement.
{"formula": "TiW", "space_group": "P2_1/m", "property": "phonon spectrum", "method": {"name": "harmonic phonons by finite displacements in r²SCAN", "program": "The DFT code for the forces and phonopy 4.13 for the interpolation, with our own scripts for the force constants and sums", "known_error": "In our tests on crystals that r²SCAN makes magnetic metals, the highest optical frequency at Γ, without any longitudinal shift, was typically 4% from the measured one and at worst 19% (12 crystals), but it gave a stable ferromagnet (hcp Co) a large imaginary mode in two programs."}, "notes": ["The force constants are from frozen waves at 10 distinct wavevectors, on a superlattice that is at least 10 Å across.", "The electrons are smeared by 0.15 eV, which weakens any anomaly that comes from the Fermi surface.", "The sums over the modes are given whether or not the crystal survives to each temperature, and leave out anharmonicity, thermal expansion, the electrons' part and the spins' part.", "The k-points can move a metal's low modes far: in our tests a denser mesh raised one by half in one metal, and made a large imaginary one real in another.", "The spectrum is that of this magnetic state, and weak moments that the real metal lacks could hide an instability.", "An instability that the Fermi surface causes between the calculated wavevectors could be missed, as could a weak one to a uniform strain.", "The Debye temperature is that of a Debye spectrum with the same mean frequency, and can lie far from the usual one, which rests on the sound waves.", "Wavevectors q are in the reciprocal axes of the conventional cell.", "The values leave out spin–orbit coupling."], "caution": "Some of these results are doubtful; see the notes after them.", "values": {"has_imaginary_modes": false, "highest_frequency_cm-1": 285, "optical_frequencies_at_gamma_cm-1": [133, 139, 146, 157, 170, 199, 221, 240, 266], "frequencies_at_zone_boundary_cm-1": {"q = (0, 0, 1/2)": [62, 67, 95, 105, 119, 153, 160, 167, 185, 191, 227, 233], "q = (0, 1/2, 0)": [93, 93, 97, 97, 133, 133, 164, 164, 231, 231, 241, 241], "q = (0, 1/2, 1/2)": [100, 100, 108, 108, 132, 132, 156, 156, 193, 193, 246, 246], "q = (1/2, 0, 0)": [125, 128, 140, 147, 156, 159, 181, 200, 200, 246, 271, 276], "q = (1/2, 0, 1/2)": [128, 130, 136, 143, 151, 159, 160, 226, 253, 256, 263, 285], "q = (1/2, 1/2, 1/2)": [129, 129, 147, 147, 168, 168, 216, 216, 256, 256, 271, 271], "q = (1/2, 1/2, 0)": [136, 136, 144, 144, 155, 155, 188, 188, 226, 226, 276, 276]}, "dispersion_cm-1": {"(ζ, 0, 0)": {"ζ = 0": [0, 0, 0, 133, 139, 146, 157, 170, 199, 221, 240, 266], "ζ = 1/8*": [34, 36, 72, 139, 140, 156, 168, 171, 205, 230, 232, 257], "ζ = 1/4*": [70, 77, 120, 142, 152, 161, 181, 204, 209, 224, 242, 249], "ζ = 3/8*": [103, 113, 144, 146, 154, 161, 187, 194, 206, 247, 257, 265], "ζ = 1/2": [125, 128, 140, 147, 156, 159, 181, 200, 200, 246, 271, 276]}, "(0, ζ, 0)": {"ζ = 0": [0, 0, 0, 133, 139, 146, 157, 170, 199, 221, 240, 266], "ζ = 1/8*": [17, 24, 45, 131, 133, 151, 155, 177, 199, 224, 240, 262], "ζ = 1/4*": [40, 48, 84, 124, 131, 141, 163, 177, 208, 229, 238, 254], "ζ = 3/8*": [68, 72, 109, 111, 130, 133, 165, 168, 222, 232, 239, 245], "ζ = 1/2": [93, 93, 97, 97, 133, 133, 164, 164, 231, 231, 241, 241]}, "(0, 0, ζ)": {"ζ = 0": [0, 0, 0, 133, 139, 146, 157, 170, 199, 221, 240, 266], "ζ = 1/8*": [19, 20, 36, 131, 133, 148, 156, 174, 196, 223, 235, 261], "ζ = 1/4*": [38, 39, 70, 119, 124, 150, 156, 179, 186, 220, 228, 248], "ζ = 3/8*": [54, 57, 98, 104, 117, 151, 159, 174, 183, 201, 232, 233], "ζ = 1/2": [62, 67, 95, 105, 119, 153, 160, 167, 185, 191, 227, 233]}}, "density_of_states": {"bin_width_cm-1": 20, "percent_of_modes": [0, 1, 2, 3, 4, 8, 15, 17, 7, 10, 7, 9, 12, 5, 0]}, "mean_frequency_cm-1": 172, "mean_frequency_by_element_cm-1": {"Ti": 211, "W": 133}, "debye_temperature_of_the_mean_frequency_K": 330, "widest_gap_cm-1": 0, "zero_point_energy_meV_per_atom": 32.0, "vibrational_free_energy_meV_per_atom": {"50 K": 32, "100 K": 29, "200 K": 11, "298 K": -17, "600 K": -147, "1000 K": -378}, "vibrational_entropy_J_per_K_mol_atoms": {"50 K": 2.5, "100 K": 9.9, "200 K": 23.0, "298 K": 32.1, "600 K": 48.9, "1000 K": 61.6}, "isochoric_heat_capacity_J_per_K_mol_atoms": {"50 K": 6.0, "100 K": 15.3, "200 K": 21.8, "298 K": 23.4, "600 K": 24.6, "1000 K": 24.8}, "isochoric_specific_heat_at_298_K_J_per_g_K": 0.202, "mean_on_site_force_constant_N_per_m": {"Ti": 132, "W": 209}, "rms_displacement_along_one_axis_at_298_K_Å": null, "rms_displacement_along_one_axis_at_0_K_Å": null, "rms_displacement_by_axis_at_298_K_Å": null}, "structure": {"cell": {"a": 2.747, "b": 4.503, "c": 5.299, "beta": 100.42}, "sites": [["Ti", "2e", 0.1435, 0.25, 0.3751], ["W", "2e", 0.6064, 0.25, 0.8809]], "relaxed_in": "r²SCAN", "starting_structure": "a calculated one from the Alexandria database"}, "ground_state": {"method": "r²SCAN", "program": "dft", "energy_above_hull_meV_per_atom": 48, "magnetic_order": "antiferromagnetic", "kind_of_order_is_decided_in_this_method": false}, "notes_on_the_results": {"notes": ["No mode is imaginary at the wavevectors that were calculated. Between them the interpolation dips to 3i cm⁻¹ in a few modes, which is probably its own error.", "The zone's boundary is listed only where a wave doubles the cell. The softest mode there has 98% of its kinetic energy on W, and moves the atoms mostly along a. W moves furthest.", "The spectrum has no gap wider than 6 cm⁻¹.", "The displacements are unsettled and may be far off, and the sums at 50 to 200 K are less sure than the rest, since they rest on the longest waves, which the interpolation makes too soft.", "The forces are those of its calculated antiferromagnetic order at 0 K.", "The dispersion's lines are in the reciprocal axes of the conventional cell, and run from Γ up to the wave that doubles the primitive cell. A point with * is interpolated, which is least sure for the lowest branches, and can make a real mode imaginary. Here the interpolation may well make the lowest modes too soft.", "The remaining notes are on the crystal's structure and ground state.", "The magnetic order is undecided, since the lowest states are too close to rank with confidence. DFT often gives a metal weak moments that the real one lacks, so this one's may not be real."]}, "run_times": {"this_property": ["r²SCAN single point, 47 runs (spin-polarised): from 26 s (4 atoms, 2,560 k-points) to 9.2 min (16 atoms, 640 k-points) on 16 vCPUs, summing to 3.0 h.", "phonopy, phonon spectrum and thermal properties from given force constants (4 atoms): 2 s on 4 vCPUs (AMD EPYC).", "phonopy, phonon density of states from given force constants (4 atoms): 2 s on 4 vCPUs (AMD EPYC).", "phonopy, phonon dispersion from given force constants (4 atoms): 2 s on 4 vCPUs (AMD EPYC).", "Together these used 48 vCPU-hours."]}}